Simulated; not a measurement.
{"formula": "CsYCdSe3", "space_group": "Cmcm", "property": "point defect", "of": {"defect": "Mg on Y's site"}, "method": {"name": "HSE06 supercell at one k-point, with the atoms held where r²SCAN+rVV10 left them after a search in PBEsol, and corrected for its size", "program": "VASP 6.6.1, with our DFT code for the band gap and the permittivities, and pydefect 0.10.1 for the correction", "known_error": "Only two deep acceptors' levels were checked, which were 0.06 and 0.13 eV deeper than measured; it binds localised holes less deeply than our study in r²SCAN, by up to 2 eV in the widest gaps."}, "notes": ["Charges from +1 to −1 were calculated, in a supercell of 48 atoms whose images lie 10.2 Å apart. There, at one mean-value k-point, away from Γ, VASP relaxed nine defect structures with PBEsol, and then, with r²SCAN+rVV10, the best at each charge that the defect held. A relaxation stops, often at its first step in the second functional, once it is predicted to gain under 4 meV more in the first or 8 meV in the second, and that gain is counted. One that runs out of steps may have up to 50 meV left. The size correction (after Kumagai and Oba) uses a static permittivity of 7.0 to 13.3 by axis.", "This Mg has no valence electron left to give once the defect's charge is −1, so at +1 the further holes are on the host's atoms. Only the nearest neighbours are listed, so longer bonds may be left out.", "The remaining notes are on the crystal's structure and ground state.", "The gap in r²SCAN+rVV10 is typically 20 to 30% too narrow, by our tests."], "caution": "Some of these results are doubtful; see the notes after them.", "structure": {"cell": {"a": 4.247, "b": 15.82, "c": 11.094}, "sites": [["Cs", "4c", 0, 0.2571, 0.25], ["Y", "4a", 0, 0, 0], ["Cd", "4c", 0, 0.5431, 0.25], ["Se", "4c", 0, 0.9407, 0.25], ["Se", "8f", 0, 0.379, 0.5444]], "relaxed_in": "r²SCAN+rVV10", "starting_structure": "a measured one from the Crystallography Open Database"}, "values": {"host_band_gap_eV": 3.14, "stable_charges": [1, -1], "transition_levels": [{"charges": "+1/-1", "above_valence_band_eV": 0.65, "below_conduction_band_eV": 2.48}]}, "ground_state": {"method": "r²SCAN+rVV10", "program": "our DFT code", "energy_above_hull_meV_per_atom": 0, "magnetic_order": "none"}, "notes_on_the_results": {"notes": ["VASP then ran HSE06 on four of the defect's structures and on the perfect cell, with the atoms held. Those are the states that were stable in r²SCAN or might become so, and the hybrid hasn't tested any other charge. The valence-band top is the perfect cell's highest level, moved by r²SCAN's step from its k-point to the true top, and the gap of 3.1 eV is HSE06's by our DFT code.", "As the Fermi level rises through the gap, the defect's charge goes from +1 to −1. (+1/−1) lies 0.65 eV above the valence-band top and 2.48 eV below the conduction-band bottom. It takes more than one electron at once (negative U), and there the charge 0 lies 0.11 eV higher.", "Counting from the valence-band top, the study from r²SCAN+rVV10's energies, in the same gap, has (+1/0) unsettled at 0.12 eV; (0/−1) at 0.84 eV. That study's energy at a charge of 0 isn't plain r²SCAN's, whose self-interaction tends to spread a carrier. The trapped hole's energy is taken from its orbital, as calculated in the same structure without that carrier.", "At a charge of −1, it has 6 Se at 2.80 to 2.96 Å, where Y had 6 Se at 2.90 to 2.93 Å. At a charge of +1, it has 6 Se at 2.58 to 2.97 Å, where Y had 6 Se at 2.90 to 2.93 Å, and lies 0.6 Å off the site, and 2 Se atoms have moved 0.8 Å towards the defect's site, and two Se have formed a bond of 2.43 Å.", "With self-interaction taken out, the study in r²SCAN traps a hole 0.84 eV from the valence-band top, at a charge of 0. Methods can differ by half an eV or more on such a carrier, even on one structure.", "HSE06 often makes so wide a gap too narrow, by a few tenths of an eV or, in the widest, by over 2 eV, so levels may lie further from one edge or both than is given, and one just inside the true gap may be missed."]}, "run_times": {"this_property": ["Our DFT code, r²SCAN single point, 2 runs (12 atoms): 15 s (24 k-points) and 19 s (120 k-points) on 4 vCPUs (AMD EPYC).", "Our DFT code, r²SCAN single point with band energies (12 atoms, 24 k-points, bands at 49 k-points): 9 s on 16 vCPUs (Intel Xeon).", "Our DFT code, r²SCAN single point with band energies (12 atoms, 24 k-points, bands at 8 k-points): 12 s on 4 vCPUs (AMD EPYC).", "Our DFT code, HSE06 single point with band energies (12 atoms, 24 k-points, bands at 1 k-point): 77 s on 16 vCPUs (AMD EPYC).", "Our DFT code, r²SCAN single point with band energies (12 atoms, 81 k-points, bands at 4 k-points): 21 s on 4 vCPUs (Intel Xeon).", "Our DFT code, r²SCAN DFPT Γ-point phonons, permittivity and Born charges with their ground state (12 atoms, 40 k-points, further k-points of its own for the field's response): 59 s on 16 vCPUs (AMD EPYC).", "pydefect, finite-size charge corrections, 16 runs: 1 to 3 s each on 4 vCPUs, summing to 32 s.", "Its runs, timed or not, include those on the perfect crystal, and the semilocal search for the defect's structures."]}}